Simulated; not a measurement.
{"formula": "Bi3Sb2", "space_group": "Cm", "property": "electric field gradients and quadrupole couplings", "method": {"name": "r²SCAN+rVV10", "program": "dft", "known_error": "These runs use's own PAW data, which differ from the ground state's."}, "notes": ["Spin–orbit coupling is left out, which can move the gradients at and beside Bi and Sb. In our tests it moved some heavy elements' by next to nothing, and Bi's in Bi₂Se₃ by over half."], "caution": "The crystal's structure or ground state is in some doubt; see the notes after the results.", "values": {"sites": {"Bi1": {"Vzz_1e21_V_per_m2": -5.1, "asymmetry": 0.27, "Vzz_axis": "at 67° to its shortest bond (to Sb)", "isotope": "209Bi", "quadrupole_coupling_size_MHz": 52.1, "highest_NQR_line_MHz": 8.63}, "Bi2": {"Vzz_1e21_V_per_m2": -7.53, "asymmetry": 0.72, "Vzz_axis": "at 58° to its shortest bond (to Bi)", "isotope": "209Bi", "quadrupole_coupling_size_MHz": 76.9, "highest_NQR_line_MHz": 12.3}, "Bi3": {"Vzz_1e21_V_per_m2": -5.5, "asymmetry": 0.45, "Vzz_axis": "at 52° to its shortest bond (to Sb)", "isotope": "209Bi", "quadrupole_coupling_size_MHz": 56.1, "highest_NQR_line_MHz": 9.19}, "Bi4": {"Vzz_1e21_V_per_m2": 7.34, "asymmetry": 0.31, "Vzz_axis": "at 18° to its shortest bond (to Sb)", "isotope": "209Bi", "quadrupole_coupling_size_MHz": 74.9, "highest_NQR_line_MHz": 12.4}, "Bi5": {"Vzz_1e21_V_per_m2": -5.22, "asymmetry": 0.11, "Vzz_axis": "at 61° to its shortest bond (to Sb)", "isotope": "209Bi", "quadrupole_coupling_size_MHz": 53.3, "highest_NQR_line_MHz": 8.87}, "Bi6": {"Vzz_1e21_V_per_m2": -10.0, "asymmetry": 0.56, "Vzz_axis": "at 75° to its shortest bond (to Sb)", "isotope": "209Bi", "quadrupole_coupling_size_MHz": 102, "highest_NQR_line_MHz": 16.6}, "Sb1": {"Vzz_1e21_V_per_m2": -5.74, "asymmetry": 0.08, "isotope": "121Sb", "quadrupole_coupling_size_MHz": 75.3, "highest_NQR_line_MHz": 22.6}, "Sb2": {"Vzz_1e21_V_per_m2": -5.94, "asymmetry": 0.12, "isotope": "121Sb", "quadrupole_coupling_size_MHz": 78.0, "highest_NQR_line_MHz": 23.3}, "Sb3": {"Vzz_1e21_V_per_m2": -5.65, "asymmetry": 0.08, "isotope": "121Sb", "quadrupole_coupling_size_MHz": 74.2, "highest_NQR_line_MHz": 22.2}, "Sb4": {"Vzz_1e21_V_per_m2": -5.83, "asymmetry": 0.09, "isotope": "121Sb", "quadrupole_coupling_size_MHz": 76.5, "highest_NQR_line_MHz": 22.9}}}, "structure": {"cell": {"a": 8.265, "b": 4.449, "c": 18.411, "beta": 95.87}, "sites": [["Bi", "2a", 0, 0, 0], ["Bi", "2a", 0.0591, 0, 0.2953], ["Bi", "2a", 0.2017, 0, 0.6035], ["Bi", "2a", 0.4008, 0, 0.1979], ["Bi", "2a", 0.6004, 0, 0.8018], ["Bi", "2a", 0.8042, 0, 0.4056], ["Sb", "2a", 0.2524, 0, 0.8945], ["Sb", "2a", 0.4552, 0, 0.4982], ["Sb", "2a", 0.6528, 0, 0.0927], ["Sb", "2a", 0.8531, 0, 0.6963]], "relaxed_in": "r²SCAN+rVV10", "starting_structure": "a guess, made by putting other elements into another crystal's structure, and relaxing or resizing it with learned potentials"}, "ground_state": {"method": "r²SCAN+rVV10", "program": "dft", "energy_above_hull_meV_per_atom": null, "magnetic_order": "none"}, "notes_on_the_results": {"notes": ["The gradients are for atoms at rest. Vzz is the tensor's principal value of largest size. A coupling is the size of eQVzz/h, for the isotope's tabulated quadrupole moment Q (Stone, IAEA, INDC(NDS)-0833, 2021, and for Bi arXiv:2503.19488). A site's number counts its element's sites in the structure's order.", "By Löwdin's projections in the DFT code, Bi2's p orbital along the axis of Vzz holds 1.10 electrons, and the two across it 1.05 each on average; Bi4's p orbital along the axis of Vzz holds 0.97 electrons, and the two across it 1.02 each on average; Bi6's p orbital along the axis of Vzz holds 1.04 electrons, and the two across it 0.98 each on average. These counts move charge from anions to cations, so they compare only between sites with like neighbours, and to about 0.03 electron. In our tests an imbalance of under 0.2 electron followed the gradient poorly.", "At Sb1, Sb2, Sb3 and Sb4, a coarser mesh of k-points may change the gradient by up to a quarter, or by 0.04 × 10²¹ V/m² where it is small.", "The remaining notes are on the crystal's structure and ground state.", "The ground state's bands, in r²SCAN+rVV10, touch or overlap only slightly, and that functional can close a real gap.", "We don't give the energy above the hull, which is in doubt."]}, "run_times": {"this_property": ["r²SCAN+rVV10 single point with electric field gradients (10 atoms, 1,296 k-points): 1.8 min on 16 vCPUs (Intel Xeon).", "r²SCAN+rVV10 single point with electric field gradients on a coarser k-mesh as a check (10 atoms, 588 k-points): 3.0 min on 4 vCPUs (Intel Xeon).", "r²SCAN+rVV10 single point (10 atoms, 288 k-points): 34 s on 16 vCPUs (AMD EPYC).", "Together these used 50 vCPU-minutes."]}}